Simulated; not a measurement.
{"material": "amorphous SiO₂/largely crystalline HfO₂ with an oxide layer of 75% In and 25% Lu", "family": "dipole layers between amorphous silica and largely crystalline hafnia", "design": {"dopant": "In", "codopant": "Lu", "share": 25}, "added_cations_1e14_per_cm2": {"In": 5.44, "Lu": 1.81}, "method": "Learned potentials made this structure. NEP89 quenched the two films, and PET-MAD relaxed them, and then, with every mass set to 25 u, melted the middle of the stack at 5000 K, held it at 3200 K for 4.5 ps, cooled it to 1400 K in 9 ps and then to 100 K, and relaxed it. r²SCAN at 500 eV (PAW, Γ point, dipole correction) then relaxed it for up to 12 steps, towards 0.12 eV/Å. Atoms tagged 0 stayed where the potentials put them, and those tagged 2 moved as one body. The undoped stacks' and crystalline oxides' values were calculated beforehand in the DFT code, with the same PAW files. A threshold shift is the vacuum step of a blank, which is the same stack with a layer of HfO₂, less this stack's.", "check_against_measurements": "This method missed its check: for six elements, differences between mean shifts were 0.32 V off, where 0.25 was allowed and predicting no change gives 0.44. That supports a large change's direction, and not its size. The other quantities are unchecked. No measured shift was compared for In. No measured shift was compared for Lu.", "limits": "There is no silicon channel, gate metal or fixed charge, and the layer was put at the interface by hand. The potentials have no explicit long-range electrostatics. PET-MAD's energies favour large dipoles more than r²SCAN's do, so it probably exaggerates differences between layers. The slab's free faces can set its gap. The melt's height is fixed by an assumed volume for each oxide, which the added thickness mostly repeats.", "note": "This is one small glass. Its step scatters from glass to glass by 0.6 to 1.2 V, depending on the layer, so only the mean of many is a prediction. A state's shares are as the DFT code divides it among the atoms, and another division would give other shares.", "zero_of_the_shifts": "The blank only adds HfO₂ to HfO₂, which should shift nothing, yet its vacuum step lies 0.26 ± 0.05 V from that of the stack with no layer, for an unknown cause. So the zero of these shifts is unsure by about that much, and those from the blank were mostly more negative than the measured ones. This layer's mean shift is negative from the blank and positive from the stack with no layer, so the calculation doesn't show which way it moves a threshold.", "threshold_shift_of_all_cells_V": {"mean": -0.205, "standard_error": 0.072, "cells": 127, "mean_from_the_stack_with_no_layer": 0.057}, "r2SCAN": {"vacuum_step_hafnia_less_silica_eV": -2.198, "slab_gap_eV": 3.287, "highest_filled_state_shares": {"O": 0.94, "Si": 0.01, "Hf": 0.01, "In": 0.02, "Lu": 0.02}, "lowest_empty_state_shares": {"O": 0.58, "Si": 0.02, "Hf": 0.07, "In": 0.31, "Lu": 0.02}, "threshold_shift_V": 0.803, "largest_force_left_eV_per_angstrom": 0.086, "dopants": {"In": {"effective_coordination_number": 4.26, "oxygen_bond_angstrom": 2.085, "share_of_its_oxygens_on_Si": 0.26, "share_of_its_oxygens_on_Hf": 0.78}, "Lu": {"effective_coordination_number": 4.7, "oxygen_bond_angstrom": 2.17, "share_of_its_oxygens_on_Si": 0.33, "share_of_its_oxygens_on_Hf": 0.78}}, "Si_O_Si_bridges": 42, "oxygens_on_one_Si": 12, "O_O_bonds": 0}, "structure_from_the_learned_potentials": {"cell_angstrom": [10.5, 10.5, 29.0], "elements": "O O Si O Si O O O O O Si Si O O O O O O O Si O O Si O O O O O Si O O O O Si O Si O Si O O Si O O O Si O O O Si O Si Si Si Si Si O O O O O O O O O Si Si Si Si O Si O Si O O O Hf O O O O O O O Hf Hf O O O O O Hf Hf O O O O O O Hf Hf O O Hf O Hf O O Hf Hf O Hf Hf O O Hf O Hf O O Hf O O O O O O Hf O Hf O O Hf O O O Hf O Hf Hf O O Hf Hf O O O In O O O In Lu O O In In In O O O O In Lu O", "tags": "11101100100001111100010011001010101110101001101101000000001100000111111121221212111222211121221111211111122112211222122221212222112211121122211211111111111111111111", "positions_angstrom": [[3.373, 6.067, 11.846], [10.204, 4.73, 9.62], [2.027, 0.525, 9.665], [2.556, 7.418, 8.818], [10.264, 1.392, 11.642], [5.76, 9.691, 15.264], [2.048, 0.667, 7.991], [3.734, 3.728, 6.058], [1.538, 9.522, 9.966], [0.396, 8.59, 7.774], [4.088, 7.032, 8.468], [5.14, 9.681, 6.939], [4.251, 5.845, 7.38], [7.942, 0.939, 14.042], [2.417, 0.072, 12.942], [7.667, 3.726, 12.747], [0.193, 7.316, 9.987], [0.773, 5.566, 11.845], [7.866, 5.01, 7.669], [4.957, 4.532, 6.742], [5.914, 10.472, 8.14], [8.092, 0.058, 9.58], [1.022, 4.642, 8.631], [4.654, 8.32, 7.678], [6.62, 2.054, 10.823], [6.305, 8.772, 10.17], [7.579, 8.41, 7.969], [7.849, 2.363, 8.408], [4.814, 9.061, 16.397], [9.134, 9.117, 5.897], [10.399, 2.22, 13.036], [1.551, 3.405, 7.72], [7.26, 4.34, 10.03], [1.189, 8.236, 9.122], [7.154, 9.424, 12.536], [10.164, 5.976, 10.715], [5.898, 7.081, 12.122], [7.139, 3.821, 8.488], [10.254, 2.858, 16.058], [9.204, 5.132, 5.526], [2.215, 4.959, 11.41], [6.347, 9.361, 5.863], [3.873, 10.435, 6.266], [2.225, 4.807, 9.762], [5.973, 8.702, 11.734], [7.524, 7.031, 5.782], [5.419, 4.523, 11.719], [0.97, 1.398, 10.549], [2.306, 0.413, 6.408], [3.439, 0.7, 10.449], [7.704, 5.474, 6.12], [7.001, 9.549, 8.964], [0.225, 5.644, 5.913], [2.143, 3.384, 6.178], [7.676, 8.526, 6.344], [5.615, 3.677, 7.959], [6.231, 4.824, 5.714], [2.024, 1.841, 5.674], [4.89, 6.483, 9.768], [9.139, 2.152, 10.753], [0.423, 7.21, 5.457], [0.58, 5.734, 7.507], [1.295, 9.807, 5.742], [1.266, 4.502, 5.349], [0.193, 8.676, 6.182], [4.906, 6.033, 11.321], [6.743, 3.595, 11.386], [7.914, 1.63, 9.87], [8.768, 6.312, 11.418], [8.463, 10.057, 13.243], [4.528, 9.328, 12.007], [3.736, 0.285, 12.031], [9.171, 6.978, 21.817], [0.408, 0.439, 19.938], [7.422, 9.731, 23.59], [5.674, 8.442, 23.21], [0.66, 8.447, 19.6], [2.176, 4.459, 21.627], [4.032, 8.364, 19.496], [3.925, 2.048, 23.649], [6.782, 8.305, 19.296], [2.04, 5.66, 17.924], [9.27, 8.527, 17.88], [9.178, 3.2, 23.215], [0.423, 0.615, 22.116], [5.679, 4.45, 21.63], [0.427, 2.049, 23.644], [9.612, 10.464, 12.149], [1.938, 4.849, 15.162], [9.151, 0.746, 17.934], [9.172, 8.443, 23.209], [9.294, 9.817, 19.462], [3.919, 9.733, 23.585], [7.423, 7.291, 23.637], [3.267, 8.798, 15.831], [3.747, 3.13, 19.496], [4.236, 5.619, 19.964], [7.643, 3.148, 19.398], [7.423, 5.86, 22.11], [3.736, 1.572, 17.929], [7.216, 6.044, 14.976], [0.139, 3.154, 19.079], [5.678, 9.895, 19.551], [7.238, 5.637, 19.95], [2.329, 9.517, 19.596], [3.92, 7.293, 23.636], [3.923, 4.488, 23.582], [1.986, 4.192, 19.295], [8.958, 2.799, 14.27], [0.419, 9.734, 23.581], [3.922, 5.862, 22.11], [6.102, 4.732, 15.815], [2.128, 0.227, 17.981], [7.427, 2.046, 23.651], [3.924, 0.615, 22.122], [0.425, 4.489, 23.578], [5.482, 6.874, 18.95], [5.677, 9.701, 21.632], [2.174, 6.981, 21.812], [5.678, 3.197, 23.217], [2.176, 1.729, 21.828], [7.534, 3.072, 15.906], [5.673, 6.975, 21.82], [4.933, 10.148, 17.651], [2.171, 9.705, 21.626], [9.176, 4.454, 21.627], [2.176, 3.2, 23.213], [5.676, 1.726, 21.835], [0.516, 1.586, 17.591], [0.38, 5.578, 20.02], [9.174, 1.729, 21.831], [7.425, 0.612, 22.123], [5.748, 5.035, 17.831], [3.9, 0.484, 19.976], [5.646, 2.201, 18.17], [2.172, 8.445, 23.206], [5.041, 7.547, 17.041], [5.64, 3.907, 19.546], [0.422, 5.864, 22.105], [7.428, 4.487, 23.585], [9.167, 9.704, 21.63], [9.089, 4.511, 19.503], [0.156, 4.893, 15.936], [0.424, 7.293, 23.632], [2.575, 3.64, 12.244], [9.547, 4.78, 14.348], [8.084, 5.926, 13.216], [4.42, 5.568, 15.097], [7.46, 0.307, 19.956], [2.147, 2.847, 17.63], [9.912, 8.904, 15.974], [2.934, 6.586, 16.153], [0.601, 7.102, 16.148], [3.728, 1.337, 15.877], [5.644, 1.152, 14.555], [7.609, 2.011, 17.669], [0.221, 6.937, 18.314], [9.486, 5.304, 17.666], [0.478, 0.199, 15.935], [5.293, 3.214, 14.708], [4.701, 1.343, 12.772], [3.515, 3.984, 13.984], [2.35, 0.042, 14.987], [8.996, 8.881, 14.211]]}, "structure_after_r2SCAN": {"cell_angstrom": [10.5, 10.5, 29.0], "elements": "O O Si O Si O O O O O Si Si O O O O O O O Si O O Si O O O O O Si O O O O Si O Si O Si O O Si O O O Si O O O Si O Si Si Si Si Si O O O O O O O O O Si Si Si Si O Si O Si O O O Hf O O O O O O O Hf Hf O O O O O Hf Hf O O O O O O Hf Hf O O Hf O Hf O O Hf Hf O Hf Hf O O Hf O Hf O O Hf O O O O O O Hf O Hf O O Hf O O O Hf O Hf Hf O O Hf Hf O O O In O O O In Lu O O In In In O O O O In Lu O", "tags": "11101100100001111100010011001010101110101001101101000000001100000111111121221212111222211121221111211111122112211222122221212222112211121122211211111111111111111111", "positions_angstrom": [[3.375, 6.051, 11.84], [10.207, 4.699, 9.616], [2.052, 0.511, 9.612], [2.556, 7.418, 8.818], [10.354, 1.363, 11.542], [5.955, 9.558, 14.924], [2.048, 0.667, 7.991], [3.734, 3.728, 6.058], [1.55, 9.524, 9.966], [0.396, 8.59, 7.774], [4.088, 7.032, 8.468], [5.14, 9.681, 6.939], [4.251, 5.845, 7.38], [8.114, 0.828, 13.913], [2.332, 0.042, 12.678], [7.784, 3.777, 12.722], [0.201, 7.309, 9.977], [0.796, 5.555, 11.821], [7.866, 5.01, 7.669], [4.957, 4.532, 6.742], [5.914, 10.472, 8.14], [8.065, 0.059, 9.613], [1.022, 4.642, 8.631], [4.654, 8.32, 7.678], [6.673, 2.103, 10.875], [6.244, 8.743, 10.108], [7.579, 8.41, 7.969], [7.849, 2.363, 8.408], [4.963, 8.928, 16.013], [9.134, 9.117, 5.897], [10.532, 2.148, 12.938], [1.551, 3.405, 7.72], [7.28, 4.373, 10.014], [1.189, 8.236, 9.122], [7.19, 9.499, 12.355], [10.187, 5.958, 10.683], [5.842, 7.144, 12.121], [7.139, 3.821, 8.488], [10.401, 2.671, 15.827], [9.204, 5.132, 5.526], [2.235, 4.947, 11.362], [6.347, 9.361, 5.863], [3.873, 10.435, 6.266], [2.231, 4.871, 9.715], [5.966, 8.718, 11.677], [7.524, 7.031, 5.782], [5.46, 4.542, 11.741], [1.024, 1.444, 10.432], [2.306, 0.413, 6.408], [3.505, 0.698, 10.309], [7.704, 5.474, 6.12], [7.001, 9.549, 8.964], [0.225, 5.644, 5.913], [2.143, 3.384, 6.178], [7.676, 8.526, 6.344], [5.615, 3.677, 7.959], [6.231, 4.824, 5.714], [2.024, 1.841, 5.674], [4.884, 6.466, 9.77], [9.184, 2.133, 10.723], [0.423, 7.21, 5.457], [0.58, 5.734, 7.507], [1.295, 9.807, 5.742], [1.266, 4.502, 5.349], [0.193, 8.676, 6.182], [4.913, 6.052, 11.332], [6.828, 3.668, 11.401], [7.924, 1.64, 9.878], [8.795, 6.303, 11.394], [8.567, 9.973, 13.034], [4.582, 9.445, 12.008], [3.704, 0.328, 11.891], [9.303, 6.947, 21.391], [0.476, 0.371, 19.443], [7.554, 9.7, 23.165], [5.806, 8.411, 22.785], [0.828, 8.369, 19.19], [2.308, 4.428, 21.201], [4.229, 8.297, 19.142], [4.058, 2.017, 23.224], [6.958, 8.343, 18.857], [2.143, 5.458, 17.449], [9.399, 8.349, 17.497], [9.31, 3.169, 22.789], [0.555, 0.584, 21.691], [5.812, 4.419, 21.204], [0.559, 2.018, 23.218], [9.734, 10.397, 11.988], [2.24, 4.616, 14.809], [9.209, 0.545, 17.513], [9.304, 8.412, 22.784], [9.356, 9.658, 19.04], [4.051, 9.702, 23.159], [7.555, 7.26, 23.212], [3.446, 8.686, 15.398], [3.861, 3.076, 19.093], [4.376, 5.581, 19.563], [7.753, 3.137, 19.043], [7.555, 5.828, 21.685], [3.838, 1.491, 17.552], [7.483, 6.145, 14.977], [0.231, 3.071, 18.779], [5.827, 9.921, 19.117], [7.377, 5.655, 19.538], [2.526, 9.38, 19.192], [4.053, 7.262, 23.211], [4.056, 4.457, 23.157], [2.092, 4.092, 18.927], [9.065, 2.793, 14.094], [0.551, 9.703, 23.156], [4.054, 5.831, 21.685], [6.339, 4.698, 15.517], [2.302, 0.092, 17.586], [7.56, 2.015, 23.226], [4.056, 0.584, 21.697], [0.557, 4.458, 23.152], [5.691, 6.821, 18.59], [5.809, 9.67, 21.206], [2.306, 6.95, 21.387], [5.81, 3.166, 22.792], [2.308, 1.698, 21.403], [7.763, 3.103, 15.756], [5.805, 6.944, 21.395], [5.011, 10.033, 17.245], [2.303, 9.674, 21.201], [9.308, 4.423, 21.202], [2.308, 3.169, 22.787], [5.809, 1.694, 21.41], [0.607, 1.368, 17.37], [0.54, 5.535, 19.615], [9.306, 1.698, 21.405], [7.557, 0.581, 21.698], [5.854, 4.922, 17.484], [3.999, 0.412, 19.582], [5.783, 1.931, 18.006], [2.304, 8.414, 22.78], [5.176, 7.426, 16.676], [5.746, 3.82, 19.18], [0.555, 5.833, 21.679], [7.56, 4.456, 23.16], [9.3, 9.673, 21.205], [9.228, 4.466, 19.085], [0.542, 4.597, 15.752], [0.556, 7.262, 23.207], [2.617, 3.558, 12.034], [9.804, 4.722, 14.244], [8.528, 6.194, 13.327], [4.689, 5.416, 14.671], [7.611, 0.297, 19.565], [2.19, 2.71, 17.314], [10.07, 8.703, 15.593], [3.154, 6.436, 15.655], [0.855, 6.999, 15.746], [3.858, 1.304, 15.546], [5.828, 1.014, 14.267], [7.732, 1.895, 17.394], [0.43, 6.855, 17.879], [9.688, 5.229, 17.296], [0.58, 0.001, 15.669], [5.606, 3.052, 14.508], [4.528, 1.457, 12.72], [3.83, 3.647, 13.633], [2.445, -0.032, 14.72], [9.062, 8.63, 13.846]]}, "run_times": ["melt and quench of 2 cells with the learned potential PET-MAD, 64 runs (164 atoms): 2,206 to 5,253 s each on 4 vCPUs (AMD EPYC, Intel Xeon).", "r²SCAN relaxation, 128 runs (164 atoms): 121 to 874 s each on 16 vCPUs (AMD EPYC, Intel Xeon).", "HSE06 single point, 4 runs (164 atoms): 380 to 559 s each on 16 vCPUs (AMD EPYC)."]}